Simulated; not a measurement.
{"formula": "RuIr2", "space_group": "Immm", "property": "orbital make-up of the electronic states", "method": {"name": "r²SCAN, with Löwdin's projections of the states", "program": "our DFT code", "known_error": "In our tests on 61 crystals, our DFT code and VASP agreed within 0.05 eV on a centre and 1 point on a share nine times in ten, but another choice of orbitals often changes a share by 10 to 60% of itself, and typically moves a centre by 0.1 eV, or by 0.3 for an early metal's d and 0.7 for a metal's p."}, "notes": ["Our DFT code projects the states on free atoms' orbitals, made orthogonal by Löwdin's method, and our own script averages over energy, so counts and shares are approximate.", "A shell's centre is the mean energy of the middle 80% of its filled states, over all its element's atoms, and its marks are the means around their 10% and 90% points. Its count includes its share of the bonds, so a formally empty shell has one too.", "Energies are from the Fermi level, and states are counted down to −12 eV. A shell may have gaps between its marks, so its centre is a mean and needn't be a level. Weight in a distant band can pull a mark far out, and the centre too.", "Densities of states are of both spins, and are converged to about 5%, except beside narrow peaks and in dips. Those at the Fermi level are averaged over about 0.1 eV, so beside a steep edge they take in its tail.", "The rest of the states lies in shells that aren't named, such as most elements' outer s, or in no orbital, as between the atoms. Most metals' empty p shells aren't projected on, so their neighbours' counts and shares take in part of that weight.", "These states are calculated without spin–orbit coupling, which would split Ir 5d."], "values": {"filled_shells": {"Ru 4d": {"electrons_per_atom": 7.2, "centre_eV": -3.32, "lower_mark_eV": -6.5, "upper_mark_eV": -0.7}, "Ir 5d": {"electrons_per_atom": 7.8, "centre_eV": -3.9, "lower_mark_eV": -6.6, "upper_mark_eV": -1.0}}, "states_at_the_fermi_level_per_eV_per_atom": 0.88, "mean_states_per_eV_per_atom_in_ranges_from_the_fermi_level": {"−1.5 to 0 eV": 0.99, "−0.3 to 0 eV": 0.86, "0 to 0.3 eV": 0.79, "0 to 1.5 eV": 1.12}, "shares_at_the_fermi_level_percent": {"Ir 5d": 60, "Ru 4d": 35, "the rest": 5}, "states_at_the_fermi_level_per_eV_per_atom_of_its_element": {"Ru 4d": 0.92, "Ir 5d": 0.79}}, "structure": {"cell": {"a": 2.701, "b": 3.823, "c": 8.114}, "sites": [["Ru", "2a", 0, 0, 0], ["Ir", "4i", 0, 0, 0.3348]], "relaxed_in": "r²SCAN", "starting_structure": "a calculated one from the Alexandria database"}, "ground_state": {"method": "r²SCAN", "program": "our DFT code", "energy_above_hull_meV_per_atom": 7, "magnetic_order": "none"}, "notes_on_the_results": {"notes": ["Within 1.5 eV of the Fermi level the density of states, per eV and atom and averaged over about 0.1 eV, is highest (1.56) at +1.15 eV. Within 1.5 eV of the Fermi level it is lowest (0.77) at +0.20 eV."]}, "run_times": {"this_property": ["Our DFT code, r²SCAN single point with density of states (3 atoms, 14×14×14 k-mesh, 25×25×25 k-mesh for the density of states): 8 s on 16 vCPUs (AMD EPYC)."]}}